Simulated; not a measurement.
{"material": "amorphous Sc₂O₃ on monolayer MoSe₂", "family": "amorphous insulators on monolayer channels", "design": {"channel": "MoSe2", "host": "Sc", "guest": null, "share": 0.5, "nitrogen": 0}, "what": "one periodic stack of amorphous Sc₂O₃ and monolayer MoSe₂, with two interfaces", "formula": "Mo12Sc50H8O79Se24", "method": "A stack is periodic, with one perfect trigonal prismatic sheet of 12 formula units between the two faces of a film of the insulator. The film was melted and quenched alone by the learned potential PET-MAD, with every mass set to 25 u, and four hydrogens on each face, which extra anions balance (two H₂O in an oxide). Restraints kept it within 21 Å, the anions apart, and each hydrogen on an anion near its face. That potential, with D3's dispersion, laid the sheet on the film and set the stack's height. Then r²SCAN+rVV10 relaxed its atoms for up to about eight steps at Γ, and r²SCAN at one other k-point lined up the sheet and the film's middle by the potentials at their atoms. The insulator's edges are medians over 6 cells of the glass alone, which PET-MAD quenched and r²SCAN relaxed. They are from PBE0 with 1/ε∞ of exact exchange, in one snapshot of PET-MAD's zero-point and 300 K vibrations. The sheet is cut from the 2H crystal, as r²SCAN+rVV10 relaxes that. Its edges are the free sheet's in HSE06, each moved as spin–orbit coupling moves r²SCAN's. The code is our DFT code, but for the crystal, the spin–orbit shifts and the glass's ε∞, which are VASP's.", "check_against_measurements": {"summary": "This method failed its check, against 20 barriers for holes by photoemission on MoS₂ and WS₂ of one or more layers. A change of insulator was 1.31 eV off (root mean square), where 0.5 was allowed and predicting no change gives 1.28. The values were 1.0 eV off, and the worst, one each of TiO₂ and ZnO, 2.5 eV. Three changes of channel on silica were 0.95 eV off, against 0.57. Six conduction edges by internal photoemission were from 0.4 eV too low to 1.4 eV too high. These figures are from before hydrogen was tethered to the anions in the melt. The channel's gap, which the barrier for electrons subtracts, is unchecked, as are the density, the permittivity and the bonds.", "properties": {}}, "caveats": ["The barriers rest on the dipoles of the film's faces, which the potential and the assumed amount of hydrogen set, and the standard errors leave that out. The potential feels no long-range field, and nothing keeps a film unpolarised. So a stack's barriers are for the film's middle, between faces whose own can differ by 2 eV. An insulator that is grown on a sheet may meet it quite differently, and its screening of the sheet's gap isn't included.", "A stack has a gap if r²SCAN gives it over 0.3 eV at its one k-point. The others are averaged in, and the mean is unsound if they are the majority.", "By our own rule, a cell is partly crystallised if its cations' strongest Bragg peak is over half a perfect crystal's. Glassy ones have 0.15 to 0.4 of it, and some lie between.", "The hybrid's gaps of these glasses can miss those of real films by about 2 eV either way. Silica's is 9.9 eV against a measured 8.9 (Afanas'ev and Stesmans, 2000).", "The quick quench leaves defects in some films, such as molecules of water, or silicon with under four anions."], "this_stack": {"electron_barrier_ev": 2.462, "hole_barrier_ev": 1.516, "r2scan_gap_at_one_k_point_ev": 1.993}, "mean_of_all_stacks": {"electron_barrier_ev": 2.256, "hole_barrier_ev": 1.722, "percent_with_a_gap": 100.0}, "partly_crystallised": false, "strongest_bragg_peak_of_the_cations": 0.484, "closest_pair_across_without_hydrogen": {"atoms": "Se–O", "angstrom": 3.0}, "hydrogens_on_no_anion": 0, "quench_ps": 14.4, "structure_from_learned_potential": {"lattice_angstrom": [[11.46, 0.0, 0.0], [-5.73, 9.924, 0.0], [0.0, 0.0, 23.26]], "sites_fractional": [["Mo", 0.1943, 0.7085, 0.0579], ["Se", 0.8612, 0.3755, 0.9871], ["Se", 0.8636, 0.3783, 0.1291], ["Mo", 0.3621, 0.0425, 0.0586], ["Se", 0.0279, 0.7095, 0.9868], ["Se", 0.028, 0.7089, 0.1293], ["Mo", 0.1961, 0.2096, 0.0575], ["Se", 0.8623, 0.876, 0.9871], ["Se", 0.861, 0.8748, 0.1296], ["Mo", 0.3615, 0.5445, 0.0565], ["Se", 0.028, 0.2087, 0.9873], ["Se", 0.0299, 0.2104, 0.129], ["Mo", 0.5287, 0.8755, 0.0582], ["Se", 0.1928, 0.5421, 0.9861], ["Se", 0.1953, 0.5429, 0.1289], ["Mo", 0.5298, 0.3782, 0.0573], ["Se", 0.1958, 0.0418, 0.987], ["Se", 0.1951, 0.0432, 0.1293], ["Mo", 0.695, 0.7091, 0.0578], ["Se", 0.3621, 0.3762, 0.9858], ["Se", 0.363, 0.3799, 0.1261], ["Mo", 0.8616, 0.0414, 0.0586], ["Se", 0.5298, 0.7108, 0.9862], ["Se", 0.5274, 0.7082, 0.1289], ["Mo", 0.6965, 0.2097, 0.0589], ["Se", 0.3618, 0.8756, 0.9875], ["Se", 0.3611, 0.8748, 0.1292], ["Mo", 0.8616, 0.5433, 0.0579], ["Se", 0.5298, 0.2097, 0.9877], ["Se", 0.5294, 0.2115, 0.129], ["Mo", 0.0281, 0.8755, 0.0584], ["Se", 0.6957, 0.5433, 0.9861], ["Se", 0.6952, 0.5432, 0.1289], ["Mo", 0.0289, 0.3769, 0.0582], ["Se", 0.6957, 0.0431, 0.9875], ["Se", 0.6952, 0.0419, 0.1297], ["O", 0.6433, 0.8624, 0.7073], ["Sc", 0.0812, 0.7094, 0.3389], ["O", 0.3359, 0.7666, 0.757], ["O", 0.848, 0.7272, 0.3674], ["Sc", 0.1181, 0.2712, 0.7589], ["O", 0.65, 0.0758, 0.6552], ["Sc", 0.557, 0.6719, 0.673], ["Sc", 0.2398, 0.5025, 0.6418], ["O", 0.5443, 0.8437, 0.542], ["O", 0.6648, 0.9306, 0.8346], ["Sc", 0.4914, 0.7275, 0.466], ["Sc", 0.6599, 0.7202, 0.3638], ["Sc", 0.4549, 0.8763, 0.3617], ["Sc", 0.288, 0.0419, 0.3309], ["O", 0.7564, 0.4853, 0.4469], ["O", 0.3727, 0.6918, 0.8564], ["Sc", 0.0617, 0.061, 0.4909], ["Sc", 0.8904, 0.2238, 0.5591], ["Sc", 0.9745, 0.892, 0.716], ["O", 0.3992, 0.476, 0.6781], ["Sc", 0.7898, 0.0524, 0.4154], ["Sc", 0.4852, 0.9055, 0.6932], ["O", 0.3454, 0.9597, 0.3928], ["O", 0.1031, 0.8881, 0.3129], ["O", 0.1371, 0.1469, 0.7007], ["Sc", 0.6506, 0.2482, 0.6413], ["O", 0.8758, 0.9883, 0.7572], ["O", 0.984, 0.058, 0.4152], ["O", 0.7777, 0.2354, 0.2487], ["O", 0.3119, 0.713, 0.4477], ["O", 0.975, 0.5816, 0.7418], ["O", 0.6208, 0.4192, 0.7972], ["Sc", 0.6191, 0.2842, 0.4091], ["Sc", 0.3585, 0.1287, 0.5282], ["Sc", 0.254, 0.5723, 0.3752], ["O", 0.471, 0.2239, 0.3465], ["O", 0.181, 0.1403, 0.3374], ["Sc", 0.7823, 0.6141, 0.6106], ["O", 0.5363, 0.0298, 0.7598], ["O", 0.9527, 0.7839, 0.6423], ["O", 0.918, 0.871, 0.5202], ["Sc", 0.8755, 0.6975, 0.4551], ["O", 0.5278, 0.6324, 0.7653], ["Sc", 0.4719, 0.3966, 0.6156], ["O", 0.2258, 0.5578, 0.5595], ["Sc", 0.1632, 0.7383, 0.7131], ["O", 0.0239, 0.2052, 0.8403], ["Sc", 0.9339, 0.4061, 0.2885], ["O", 0.0519, 0.2097, 0.5345], ["O", 0.9311, 0.5834, 0.2825], ["O", 0.1141, 0.5964, 0.6501], ["O", 0.1534, 0.9098, 0.7274], ["O", 0.5183, 0.2762, 0.482], ["O", 0.7395, 0.2269, 0.8402], ["O", 0.9034, 0.2182, 0.359], ["O", 0.6407, 0.5105, 0.6779], ["Sc", 0.4713, 0.9011, 0.8254], ["Sc", 0.2286, 0.4014, 0.513], ["Sc", 0.6013, 0.0391, 0.5054], ["Sc", 0.7506, 0.3985, 0.5261], ["O", 0.4066, 0.708, 0.6466], ["Sc", 0.9576, 0.418, 0.6983], ["O", 0.4741, 0.698, 0.3733], ["O", 0.6827, 0.7219, 0.6066], ["O", 0.9371, 0.3986, 0.512], ["O", 0.6241, 0.4782, 0.5559], ["O", 0.5992, 0.04, 0.3157], ["O", 0.5748, 0.498, 0.3762], ["Sc", 0.9394, 0.3702, 0.421], ["O", 0.2675, 0.7296, 0.3289], ["Sc", 0.4336, 0.3701, 0.3198], ["Sc", 0.3329, 0.5807, 0.7814], ["Sc", 0.2902, 0.0706, 0.6775], ["O", 0.3023, 0.3881, 0.7951], ["O", 0.321, 0.2927, 0.2427], ["O", 0.4161, 0.5265, 0.4856], ["Sc", 0.0407, 0.5604, 0.5682], ["Sc", 0.7052, 0.8127, 0.7819], ["Sc", 0.1578, 0.2539, 0.3984], ["O", 0.5862, 0.9304, 0.4317], ["O", 0.2711, 0.4027, 0.3391], ["O", 0.0178, 0.3214, 0.63], ["O", 0.1786, 0.0526, 0.5985], ["O", 0.9058, 0.6329, 0.5397], ["Sc", 0.8014, 0.0556, 0.6879], ["Sc", 0.6052, 0.2086, 0.2818], ["Sc", 0.798, 0.0917, 0.2901], ["O", 0.794, 0.0495, 0.5062], ["Sc", 0.3497, 0.7889, 0.578], ["O", 0.4616, 0.0579, 0.8596], ["O", 0.6748, 0.7061, 0.4573], ["O", 0.8238, 0.7327, 0.7574], ["O", 0.6669, 0.6571, 0.2764], ["O", 0.0431, 0.5087, 0.3629], ["O", 0.7484, 0.3584, 0.341], ["O", 0.9092, 0.2267, 0.741], ["Sc", 0.4658, 0.411, 0.7528], ["O", 0.2804, 0.3497, 0.5911], ["O", 0.8813, 0.034, 0.6163], ["O", 0.7683, 0.9258, 0.3465], ["O", 0.3282, 0.9026, 0.6509], ["O", 0.1695, 0.7584, 0.5481], ["O", 0.1808, 0.9772, 0.4938], ["Sc", 0.9782, 0.9609, 0.3343], ["Sc", 0.587, 0.2236, 0.7819], ["O", 0.2458, 0.2366, 0.4677], ["O", 0.6013, 0.417, 0.2656], ["Sc", 0.5633, 0.4919, 0.4684], ["O", 0.456, 0.2136, 0.6118], ["Sc", 0.0618, 0.8508, 0.568], ["Sc", 0.8292, 0.1193, 0.8152], ["O", 0.0716, 0.3788, 0.2524], ["O", 0.6962, 0.2099, 0.559], ["Sc", 0.7626, 0.5424, 0.3228], ["O", 0.3981, 0.0782, 0.2545], ["O", 0.1295, 0.3985, 0.4368], ["O", 0.1597, 0.4591, 0.73], ["O", 0.7372, 0.3295, 0.7203], ["O", 0.9635, 0.0745, 0.2695], ["O", 0.055, 0.7327, 0.4259], ["O", 0.4312, 0.2189, 0.7293], ["O", 0.4071, 0.9804, 0.5239], ["Sc", 0.1368, 0.2597, 0.2694], ["Sc", 0.7769, 0.5334, 0.7459], ["Sc", 0.2391, 0.843, 0.4616], ["Sc", 0.1019, 0.1801, 0.6178], ["O", 0.8282, 0.4393, 0.6159], ["Sc", 0.7576, 0.8819, 0.5552], ["O", 0.7277, 0.2064, 0.4421], ["H", 0.6162, 0.5085, 0.2554], ["H", 0.7038, 0.7075, 0.2415], ["H", 0.3401, 0.2284, 0.2245], ["H", 0.3721, 0.0085, 0.226], ["H", 0.422, 0.0625, 0.8954], ["H", 0.0698, 0.2215, 0.8765], ["H", 0.3985, 0.6661, 0.8916], ["H", 0.6851, 0.1919, 0.8745]]}, "structure_after_r2scan": {"lattice_angstrom": [[11.46, 0.0, 0.0], [-5.73, 9.924, 0.0], [0.0, 0.0, 23.26]], "sites_fractional": [["Mo", 0.2625, 0.7311, 0.0546], ["Se", 0.9296, 0.3979, 0.9837], ["Se", 0.9286, 0.3987, 0.1274], ["Mo", 0.4294, 0.065, 0.0539], ["Se", 0.0961, 0.731, 0.9829], ["Se", 0.0963, 0.732, 0.1263], ["Mo", 0.2641, 0.2328, 0.0544], ["Se", 0.9292, 0.8988, 0.9827], ["Se", 0.9293, 0.8971, 0.1263], ["Mo", 0.429, 0.5653, 0.0542], ["Se", 0.096, 0.2323, 0.9843], ["Se", 0.0968, 0.231, 0.1266], ["Mo", 0.5969, 0.899, 0.0542], ["Se", 0.2597, 0.5626, 0.984], ["Se", 0.2629, 0.5653, 0.127], ["Mo", 0.597, 0.3991, 0.0537], ["Se", 0.2626, 0.0654, 0.9827], ["Se", 0.2622, 0.0647, 0.1251], ["Mo", 0.7632, 0.7318, 0.0541], ["Se", 0.4299, 0.3992, 0.9823], ["Se", 0.4317, 0.4006, 0.1248], ["Mo", 0.9291, 0.0641, 0.0551], ["Se", 0.596, 0.7319, 0.9827], ["Se", 0.5965, 0.7319, 0.1257], ["Mo", 0.7633, 0.2318, 0.0553], ["Se", 0.4296, 0.8978, 0.9828], ["Se", 0.4296, 0.8986, 0.1256], ["Mo", 0.9298, 0.5649, 0.0547], ["Se", 0.5971, 0.2318, 0.9831], ["Se", 0.5952, 0.2314, 0.1258], ["Mo", 0.0955, 0.8978, 0.0541], ["Se", 0.7641, 0.5654, 0.9826], ["Se", 0.7631, 0.5655, 0.1258], ["Mo", 0.0951, 0.3982, 0.056], ["Se", 0.764, 0.0661, 0.9833], ["Se", 0.7627, 0.0644, 0.1267], ["O", 0.6241, 0.8515, 0.7092], ["Sc", 0.0649, 0.7032, 0.3396], ["O", 0.3279, 0.7752, 0.762], ["O", 0.8278, 0.7148, 0.3654], ["Sc", 0.0923, 0.2647, 0.7613], ["O", 0.623, 0.068, 0.657], ["Sc", 0.5385, 0.6646, 0.6749], ["Sc", 0.2211, 0.4982, 0.6443], ["O", 0.5259, 0.8421, 0.5434], ["O", 0.6502, 0.9148, 0.8431], ["Sc", 0.4715, 0.7222, 0.4685], ["Sc", 0.6443, 0.7144, 0.369], ["Sc", 0.4357, 0.8684, 0.3632], ["Sc", 0.2736, 0.0416, 0.3311], ["O", 0.7444, 0.4823, 0.4505], ["O", 0.3678, 0.6893, 0.8584], ["Sc", 0.0393, 0.0548, 0.4921], ["Sc", 0.8727, 0.218, 0.5613], ["Sc", 0.9535, 0.8859, 0.7177], ["O", 0.3785, 0.4683, 0.6811], ["Sc", 0.7706, 0.0492, 0.4156], ["Sc", 0.4711, 0.9, 0.6981], ["O", 0.3282, 0.956, 0.3929], ["O", 0.0882, 0.8835, 0.3148], ["O", 0.1171, 0.1435, 0.7031], ["Sc", 0.6287, 0.2428, 0.6429], ["O", 0.8516, 0.9802, 0.7585], ["O", 0.9697, 0.0594, 0.4153], ["O", 0.7611, 0.2266, 0.2486], ["O", 0.2942, 0.7089, 0.4478], ["O", 0.9567, 0.5773, 0.7434], ["O", 0.6014, 0.4092, 0.7994], ["Sc", 0.601, 0.2948, 0.4073], ["Sc", 0.337, 0.1268, 0.5276], ["Sc", 0.2373, 0.5649, 0.3762], ["O", 0.4526, 0.226, 0.3434], ["O", 0.1583, 0.1328, 0.3361], ["Sc", 0.7641, 0.6087, 0.6119], ["O", 0.575, 0.0334, 0.7674], ["O", 0.9301, 0.7816, 0.6436], ["O", 0.8965, 0.8671, 0.5219], ["Sc", 0.8584, 0.6893, 0.456], ["O", 0.5101, 0.6221, 0.7676], ["Sc", 0.4522, 0.3922, 0.6165], ["O", 0.2092, 0.5548, 0.5615], ["Sc", 0.1463, 0.7336, 0.7163], ["O", 0.9901, 0.1994, 0.8407], ["Sc", 0.9164, 0.3965, 0.2901], ["O", 0.0348, 0.2052, 0.5363], ["O", 0.9179, 0.5778, 0.2803], ["O", 0.0976, 0.5951, 0.6522], ["O", 0.1324, 0.9024, 0.7283], ["O", 0.501, 0.273, 0.4828], ["O", 0.725, 0.2308, 0.8441], ["O", 0.8779, 0.2132, 0.3582], ["O", 0.6208, 0.5036, 0.6797], ["Sc", 0.4628, 0.8975, 0.8291], ["Sc", 0.208, 0.3981, 0.5153], ["Sc", 0.5825, 0.0396, 0.5045], ["Sc", 0.7328, 0.3903, 0.5272], ["O", 0.3884, 0.7049, 0.6508], ["Sc", 0.9378, 0.4126, 0.6996], ["O", 0.4558, 0.6895, 0.3761], ["O", 0.6618, 0.715, 0.6074], ["O", 0.9209, 0.393, 0.5135], ["O", 0.6066, 0.472, 0.5577], ["O", 0.582, 0.026, 0.3154], ["O", 0.5628, 0.4779, 0.381], ["Sc", 0.9208, 0.3643, 0.4224], ["O", 0.2504, 0.7212, 0.3291], ["Sc", 0.4351, 0.3902, 0.3145], ["Sc", 0.3169, 0.5727, 0.7837], ["Sc", 0.2709, 0.0627, 0.6777], ["O", 0.2821, 0.3809, 0.7968], ["O", 0.3111, 0.2914, 0.2404], ["O", 0.3962, 0.5201, 0.4869], ["Sc", 0.024, 0.5565, 0.5702], ["Sc", 0.6877, 0.8027, 0.7851], ["Sc", 0.1527, 0.2504, 0.4], ["O", 0.5692, 0.9248, 0.4324], ["O", 0.2651, 0.3996, 0.3395], ["O", 0.0049, 0.3229, 0.6309], ["O", 0.1584, 0.0474, 0.6004], ["O", 0.8904, 0.6313, 0.5419], ["Sc", 0.7763, 0.0488, 0.6904], ["Sc", 0.5876, 0.1968, 0.2827], ["Sc", 0.7816, 0.0834, 0.2902], ["O", 0.7762, 0.0472, 0.5061], ["Sc", 0.334, 0.7911, 0.5817], ["O", 0.43, 0.0544, 0.8473], ["O", 0.6563, 0.6985, 0.4586], ["O", 0.8056, 0.7254, 0.7597], ["O", 0.606, 0.612, 0.2875], ["O", 0.0247, 0.5032, 0.3645], ["O", 0.7323, 0.3578, 0.3398], ["O", 0.8897, 0.2214, 0.7401], ["Sc", 0.4453, 0.4011, 0.7545], ["O", 0.2618, 0.3458, 0.5927], ["O", 0.8592, 0.0347, 0.6174], ["O", 0.7534, 0.9176, 0.3481], ["O", 0.3142, 0.9013, 0.6552], ["O", 0.1538, 0.7558, 0.5505], ["O", 0.1578, 0.9691, 0.4955], ["Sc", 0.9631, 0.9574, 0.3348], ["Sc", 0.5709, 0.2158, 0.7846], ["O", 0.2309, 0.2272, 0.4713], ["O", 0.5939, 0.386, 0.2563], ["Sc", 0.5447, 0.4854, 0.4721], ["O", 0.4343, 0.2093, 0.6126], ["Sc", 0.0411, 0.8452, 0.5689], ["Sc", 0.7909, 0.1066, 0.8144], ["O", 0.057, 0.3701, 0.2551], ["O", 0.6787, 0.2039, 0.5611], ["Sc", 0.7462, 0.5381, 0.3154], ["O", 0.382, 0.0667, 0.254], ["O", 0.113, 0.3892, 0.4363], ["O", 0.1421, 0.458, 0.733], ["O", 0.7202, 0.3258, 0.721], ["O", 0.9467, 0.0675, 0.2687], ["O", 0.0382, 0.7285, 0.4269], ["O", 0.4175, 0.2063, 0.7303], ["O", 0.3882, 0.9782, 0.5244], ["Sc", 0.124, 0.2514, 0.2697], ["Sc", 0.7572, 0.5254, 0.7476], ["Sc", 0.222, 0.8397, 0.4629], ["Sc", 0.0836, 0.1756, 0.6199], ["O", 0.8114, 0.4351, 0.6172], ["Sc", 0.7373, 0.8795, 0.5576], ["O", 0.7063, 0.2063, 0.4423], ["H", 0.5854, 0.418, 0.2192], ["H", 0.6196, 0.663, 0.2527], ["H", 0.3287, 0.2222, 0.2262], ["H", 0.3566, 0.9887, 0.2303], ["H", 0.3675, 0.0606, 0.8728], ["H", 0.0359, 0.2117, 0.8768], ["H", 0.4138, 0.6691, 0.8881], ["H", 0.7479, 0.2845, 0.8784]]}, "definitions": "The barrier for holes is the channel's valence edge less the insulator's, and that for electrons is the insulator's conduction edge less the channel's. By our own rule, the glass's valence edge passes over one filled level for every 20 anions, which in oxides usually puts it 0.2 to 0.7 eV under the highest, and with nitrogen can put it further. Its conduction edge passes over up to as many empty levels that are spread over fewer than ten atoms.", "run_times": ["r²SCAN and HSE06 on the channel in our DFT code, 2 runs (3 to 12 atoms): 10 to 58 s each on 16 vCPUs (AMD EPYC).", "melt, quench and vibrations of the glass with PET-MAD, 6 runs (105 atoms): 959 to 2,937 s each on 4 vCPUs (AMD EPYC, Intel Xeon).", "r²SCAN relaxation of the glass in our DFT code, 6 runs (105 atoms): 75 to 466 s each on 16 vCPUs (AMD EPYC, Intel Xeon).", "levels of the glass in our DFT code, once with HSE06 and twice with dielectric-dependent PBE0, 6 runs (105 atoms): 253 to 497 s each on 16 vCPUs (AMD EPYC).", "melt and quench of the film with PET-MAD, 16 runs (137 atoms): 1,564 to 3,142 s each on 4 vCPUs (AMD EPYC).", "relaxation of the sheet on the film with PET-MAD and D3, 16 runs (173 atoms): 269 to 439 s each on 4 vCPUs (AMD EPYC, Intel Xeon).", "r²SCAN+rVV10 relaxation of the stack in our DFT code, 16 runs (173 atoms): 77 to 180 s each on 16 vCPUs (AMD EPYC, Intel Xeon)."]}